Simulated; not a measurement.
{"formula": "Mg2Cu2In", "space_group": "P4/mbm", "property": "plasma frequency and Fermi velocity", "method": {"name": "r²SCAN", "program": "The DFT code and BoltzTraP2 26.3.1", "known_error": "In our tests on 28 metals, its plasma frequencies missed the measured ones by 13% in the median and were mostly too high, most of all in the magnets Fe and FeSn, at 1.7 and 2.6 times the measured."}, "notes": ["BoltzTraP2 interpolated the bands from 1946 irreducible k-points. The sums over the Fermi surface are at 300 K, without spin–orbit coupling. The plasma frequency is Drude's, unscreened. All electrons are taken to have one mean free path λ, which isn't calculated. Correlations that make electrons heavier are left out."], "values": {"plasma_frequency_eV": 6.35, "rms_fermi_velocity_1e5_m_per_s": 10.4, "resistivity_times_mean_free_path_1e-16_ohm_m2": 13.4, "lowest_plasma_frequency_eV": 5.83, "highest_plasma_frequency_eV": 7.29, "resistivity_times_mean_free_path_along_best_axis_1e-16_ohm_m2": 10.6, "resistivity_times_mean_free_path_along_worst_axis_1e-16_ohm_m2": 15.4}, "structure": {"cell": {"a": 6.995, "c": 3.509}, "sites": [["Mg", "4g", 0.1631, 0.6631, 0], ["Cu", "4h", 0.3726, 0.8726, 0.5], ["In", "2b", 0, 0, 0.5]], "relaxed_in": "r²SCAN", "starting_structure": "a calculated one from the Alexandria database"}, "ground_state": {"method": "r²SCAN", "program": "dft", "energy_above_hull_meV_per_atom": 36, "magnetic_order": "none"}, "notes_on_the_results": {"notes": ["The plasma frequency is 5.83 eV in the ab plane and 7.29 along c, with a root mean square of 6.35. On their own k-mesh, these sums have 0.24 states per eV and atom at the Fermi level.", "The resistivity times λ is 15.4 × 10⁻¹⁶ Ω m² in the ab plane and 10.6 along c, with a harmonic mean of 13.4."]}, "run_times": {"this_property": ["r²SCAN single point with band energies (10 atoms, 252 k-points, bands at 60 k-points): 18 s on 4 vCPUs (AMD EPYC).", "r²SCAN single point with band energies, 9 runs (10 atoms, 252 k-points): from 10 s (bands at 315 k-points) to 32 s (bands at 973 k-points) on 16 vCPUs (AMD EPYC), summing to 2.5 min.", "BoltzTraP2, band interpolation and Boltzmann transport, 5 runs (10 atoms, 7 bands): from 18 s (60 irreducible k-points) to 54 s (1,946 irreducible k-points) on 4 vCPUs (AMD EPYC), summing to 2.2 min.", "Together these used 51 vCPU-minutes."]}}